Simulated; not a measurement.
{"formula": "Ba4Au3Ge", "space_group": "Pmm2", "property": "electric field gradients and quadrupole couplings", "method": {"name": "r²SCAN", "program": "dft", "known_error": "These runs use's own PAW data, which differ from the ground state's."}, "notes": ["The gradients are for atoms at rest. Vzz is the tensor's principal value of largest size. A coupling is the size of eQVzz/h, for the isotope's tabulated quadrupole moment Q (Stone, IAEA, INDC(NDS)-0833, 2021). A site's number counts its element's sites in the structure's order.", "Spin–orbit coupling is left out, which can move the gradients at and beside Au. In our tests it moved some heavy elements' by next to nothing, and Bi's in Bi₂Se₃ by over half."], "caution": "Some of these results are doubtful; see the notes after them.", "values": {"sites": {"Ba1": {"Vzz_1e21_V_per_m2": 8.69, "asymmetry": 0.07, "isotope": "137Ba", "quadrupole_coupling_size_MHz": 49.6, "highest_NQR_line_MHz": 24.8}, "Ba2": {"Vzz_1e21_V_per_m2": -6.99, "asymmetry": 0.56, "isotope": "137Ba", "quadrupole_coupling_size_MHz": 39.9, "highest_NQR_line_MHz": 21.0}, "Ba3": {"Vzz_1e21_V_per_m2": -3.86, "asymmetry": 0.03, "isotope": "137Ba", "quadrupole_coupling_size_MHz": 22.0, "highest_NQR_line_MHz": 11.0}, "Ba4": {"Vzz_1e21_V_per_m2": -2.43, "asymmetry": 0.33, "isotope": "137Ba", "quadrupole_coupling_size_MHz": 13.9, "highest_NQR_line_MHz": 7.06}, "Au1": {"Vzz_1e21_V_per_m2": -10.6, "asymmetry": 0.72, "Vzz_axis": "along b", "isotope": "197Au", "quadrupole_coupling_size_MHz": 140, "highest_NQR_line_MHz": 75.9}, "Au2": {"Vzz_1e21_V_per_m2": 11.1, "asymmetry": 0.99, "isotope": "197Au", "quadrupole_coupling_size_MHz": 147, "highest_NQR_line_MHz": 84.6}, "Au3": {"Vzz_1e21_V_per_m2": 32.0, "asymmetry": 0.92, "Vzz_axis": "along a", "isotope": "197Au", "quadrupole_coupling_size_MHz": 424, "highest_NQR_line_MHz": 240}, "Ge": {"Vzz_1e21_V_per_m2": -11.1, "asymmetry": 0.11, "isotope": "73Ge", "quadrupole_coupling_size_MHz": 52.7, "highest_NQR_line_MHz": 8.78}}}, "structure": {"cell": {"a": 4.739, "b": 4.798, "c": 11.846}, "sites": [["Ba", "1a", 0, 0, 0], ["Ba", "1b", 0, 0.5, 0.2728], ["Ba", "1c", 0.5, 0, 0.4977], ["Ba", "1d", 0.5, 0.5, 0.7802], ["Au", "1a", 0, 0, 0.7106], ["Au", "1b", 0, 0.5, 0.5633], ["Au", "1c", 0.5, 0, 0.1988], ["Ge", "1d", 0.5, 0.5, 0.0739]], "relaxed_in": "r²SCAN", "starting_structure": "a calculated one from the Alexandria database"}, "ground_state": {"method": "r²SCAN", "program": "dft", "energy_above_hull_meV_per_atom": 49, "magnetic_order": "none"}, "notes_on_the_results": {"notes": ["By Löwdin's projections in the DFT code, Au1's d orbitals hold 9.72 electrons, and dxy + dx²−y² − (dxz + dyz)/2 − dz² is 0.00, with z along the axis of Vzz; Au2's d orbitals hold 9.73 electrons, and dxy + dx²−y² − (dxz + dyz)/2 − dz² is 0.00, with z along the axis of Vzz; Au3's d orbitals hold 9.65 electrons, and dxy + dx²−y² − (dxz + dyz)/2 − dz² is −0.02, with z along the axis of Vzz. These counts move charge from anions to cations, so they compare only between sites with like neighbours, and to about 0.03 electron. A positive imbalance makes Vzz more positive, but uneven p orbitals, which aren't counted, often outweigh it.", "The gradient at Au1, Au2 and Au3 is less sure than the known error says. Those of linear gold(I) were 11 to 38% too small, and those of square-planar gold(III) up to 1.9 mm/s off, most of all where the measured one is near zero.", "At Ba1, Ba2, Ba3, Ba4 and Ge, a coarser mesh of k-points may change the gradient by up to a quarter, or by 0.04 × 10²¹ V/m² where it is small.", "Where the asymmetry is near 1, Vzz's sign and axis say little."]}, "run_times": {"this_property": ["r²SCAN single point with electric field gradients (8 atoms, 1,440 k-points): 3.2 min on 4 vCPUs (Intel Xeon).", "r²SCAN single point with electric field gradients on a coarser k-mesh as a check (8 atoms, 720 k-points): 2.3 min on 4 vCPUs (Intel Xeon).", "r²SCAN single point (8 atoms, 336 k-points): 34 s on 4 vCPUs (AMD EPYC).", "Together these used 24 vCPU-minutes."]}}